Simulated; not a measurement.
{"formula": "USiSe", "space_group": "I4/mmm", "property": "optical response and colour of a metal", "method": {"name": "r²SCAN", "program": "dft", "known_error": "In our tests on 21 metals, its reflectance near 633 nm missed the measured one by 4 percentage points in the median, but by 19 to 28 in copper, TiN and AuAl₂, and in an earlier test by 38 in VN."}, "notes": ["The spectrum is that of independent particles, without local fields or spin–orbit coupling. The free electrons' damping isn't calculated, but taken as 0.1 eV. The transitions between bands are smeared by 0.1 eV, and their lifetimes, which would smooth peaks and dips, are left out.", "A reflectance is a flat surface's at normal incidence, and the colour is that of its mirror reflection in daylight. They and ε are means over polarisations. The film is free-standing and has that mean ε, and the sunlight is AM1.5G. The sphere is far smaller than the wavelength, and a value for a range is a mean over photon energy.", "These are the figures of the magnetic order that is given, and can change much with that order. The plasma energy and colour can be far off if the moments are false. Correlation, which makes the electrons of a narrow f band heavier, is left out, so the real plasma energies are probably lower. r²SCAN misplaces the f levels of uranium, so the transitions from or to them are unreliable.", "The lowest plasmon is taken as the first energy at which ε₁ rises through zero with an ε₂ under 2, or under 5 if that zero is sharp. The strongest peak of energy loss can lie far higher. Over 8 eV ε₁ often grazes zero, so the plasmon can be many eV wide, and another zero could have counted. Its energy hasn't been tested against measurement.", "The remaining notes are on the crystal's structure and ground state.", "A partly filled 5f shell has several states in r²SCAN, and a calculation can end in one that is up to 0.1 eV per atom above the lowest, with another gap and another ranking of the magnetic orders. In our tests, r²SCAN's volumes for metals with moments on uranium ran from 4% too small to 7% too large.", "DFT can miss strong correlation in the 5f bands of uranium, so the real states at the Fermi level may be quite different.", "r²SCAN can give a metal moments that are too large, or that the real one lacks, and can choose the wrong order."], "caution": "The crystal's structure or ground state is in some doubt; see the notes after the results.", "values": {"unscreened_plasma_energy_of_free_electrons_eV": 3.24, "least_unscreened_plasma_energy_over_polarisations_eV": 0.89, "polarisation_of_plasmon_and_onset": "across c", "lowest_plasmon_eV": 18.0, "interband_onset_eV": null, "reflectance_percent": {"450 nm": 36, "550 nm": 40, "633 nm": 42, "650 nm": 42}, "permittivity_at_633_nm": {"ε1": 5.9, "ε2": 13}, "interband_ε2": {"0.5 eV": 38, "0.75 eV": 16, "1 eV": 13, "1.25 eV": 12, "1.5 eV": 13, "2 eV": 12, "3 eV": 12, "5 eV": 11}, "colour_CIELAB": {"L*": 69, "a*": 0, "b*": 3, "C*": 3}, "sunlight_absorbed_by_an_opaque_piece_percent": 56, "daylight_through_a_10_nm_film_percent": 36, "width_of_hyperbolic_range_eV": 0.04, "absorption_of_a_small_sphere_in_water_um2_per_um3": {"400 to 700 nm": 13, "700 to 1350 nm": 7.1}, "mean_interband_ε2_from_800_to_2500_nm": 16}, "structure": {"cell": {"a": 3.868, "c": 17.434}, "sites": [["U", "4e", 0, 0, 0.1293], ["Si", "4c", 0, 0.5, 0], ["Se", "4e", 0, 0, 0.312]], "relaxed_in": "r²SCAN", "starting_structure": "a calculated one from the Materials Project"}, "ground_state": {"method": "r²SCAN", "program": "dft", "energy_above_hull_meV_per_atom": 83, "magnetic_order": "ferromagnetic", "kind_of_order_is_decided_in_this_method": false}, "notes_on_the_results": {"notes": ["The free electrons' plasma energy is 3.24 eV (3.9 across c and 0.9 along c). The plasmon is given for light polarised across c, where the crystal conducts best. That polarisation's ε₁ first rises through zero at 1.08 eV, but with an ε₂ of 16 that is too damped to count as a plasmon. The lowest zero that is sharp, or has little loss, is the plasmon at 18.00 eV.", "For light polarised across c, the ε₂ of the transitions between bands is already over 1 at 0.3 eV, the lowest energy that is looked at, so no onset is given. A clear window, in which it stays under 1 just above the plasmon, is looked for only where the plasmon lies under 5 eV.", "At 633 nm, depending on the polarisation, it reflects 44% across c and 38% along c, a contrast of 6 points.", "The absorption of a small sphere of it in water has no strong, clear peak between 0.5 and 5 eV, but rises to 42 μm² per μm³ by 5 eV. The sphere's plasmon needs ε₁ near −3.5 and a small ε₂.", "From 0.3 eV, the lowest energy that is looked at, to 1.07 eV, ε₁ is negative for one polarisation and positive for another, and that is the widest of several such stretches. But to count as hyperbolic it has to be larger in size than ε₂ in both, and no such range is 0.05 eV wide. Within that stretch it comes nearest at 0.36 eV, where ε is −84 + 71i across c and 32 + 31i along c.", "The remaining notes are on the crystal's structure and ground state.", "The ground state's moments on uranium are the spins alone, without the orbital moments that spin–orbit coupling brings. The real moments on uranium, and their order, may be quite different, and in many such metals they vanish.", "The magnetic order is undecided, since the lowest states are too close to rank with confidence."]}, "run_times": {"this_property": ["r²SCAN single point with independent-particle optics (6 atoms, 784 k-points, 62 empty bands, spin-polarised): 64 min on 4 vCPUs (AMD EPYC)."]}}